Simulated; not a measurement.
{"formula": "In4I4Br", "space_group": "C2/m", "property": "optical response and colour of a metal", "method": {"name": "r²SCAN+rVV10", "program": "dft", "known_error": "In our tests on 21 metals, its reflectance near 633 nm missed the measured one by 4 percentage points in the median, but by 19 to 28 in copper, TiN and AuAl₂, and in an earlier test by 38 in VN."}, "notes": ["The spectrum is that of independent particles, without local fields or spin–orbit coupling. The free electrons' damping isn't calculated, but taken as 0.1 eV. The transitions between bands are smeared by 0.1 eV, and their lifetimes, which would smooth peaks and dips, are left out.", "A reflectance is a flat surface's at normal incidence, and the colour is that of its mirror reflection in daylight. They and ε are means over polarisations. The film is free-standing and has that mean ε, and the sunlight is AM1.5G. The sphere is far smaller than the wavelength, and a value for a range is a mean over photon energy.", "The lowest plasmon is taken as the first energy at which ε₁ rises through zero with an ε₂ under 2, or under 5 if that zero is sharp. The strongest peak of energy loss can lie far higher."], "values": {"unscreened_plasma_energy_of_free_electrons_eV": 1.79, "least_unscreened_plasma_energy_over_polarisations_eV": 1.29, "polarisation_of_plasmon_and_onset": "in the direction in which the crystal conducts best", "lowest_plasmon_eV": 0.97, "interband_onset_eV": null, "width_of_clear_window_above_plasmon_eV": 1.0, "reflectance_percent": {"450 nm": 27, "550 nm": 29, "633 nm": 23, "650 nm": 22}, "permittivity_at_633_nm": {"ε1": 8.1, "ε2": 0.53}, "interband_ε2": {"0.5 eV": 14, "0.75 eV": 8.5, "1 eV": 2.5, "1.25 eV": 0.75, "1.5 eV": 0.28, "2 eV": 0.66, "3 eV": 5.4, "5 eV": 6.6}, "colour_CIELAB": {"L*": 60, "a*": -6, "b*": 0, "C*": 6}, "sunlight_absorbed_by_an_opaque_piece_percent": 74, "daylight_through_a_10_nm_film_percent": 64, "width_of_hyperbolic_range_eV": 0.0, "absorption_of_a_small_sphere_in_water_um2_per_um3": {"400 to 700 nm": 6.3, "700 to 1350 nm": 4.8}, "mean_interband_ε2_from_800_to_2500_nm": 4.5}, "structure": {"cell": {"a": 15.011, "b": 4.621, "c": 11.454, "beta": 118.89}, "sites": [["In", "4i", 0.2026, 0, 0.3045], ["In", "4i", 0.4135, 0, 0.1109], ["I", "4i", 0.1979, 0, 0.8076], ["I", "4i", 0.3992, 0, 0.5885], ["Br", "2a", 0, 0, 0]], "relaxed_in": "r²SCAN+rVV10", "starting_structure": "a calculated one from the Alexandria database"}, "ground_state": {"method": "r²SCAN+rVV10", "program": "dft", "energy_above_hull_meV_per_atom": 108, "magnetic_order": "none"}, "notes_on_the_results": {"notes": ["The free electrons' plasma energy is 1.79 eV (2.2 along b, 1.8 at 6° from c and 1.3 nearly perpendicular to the bc plane). The plasmon is given for light polarised in the direction in which the crystal conducts best. With the transitions between bands, the lowest plasmon lies at 0.97 eV, where that polarisation's ε₁ rises through zero and ε₂, with the free electrons' part, is 0.99.", "Up to 8 eV, the mean ε₂ of the transitions between bands has a local peak of 9.4 at 3.8 eV. For light polarised in the direction in which the crystal conducts best, the ε₂ of the transitions between bands is already over 1 at 0.3 eV, the lowest energy that is looked at, so no onset is given. But it falls under 1 higher up. Counting only energies below 5 eV, it stays there longest from 0.87 eV, and that stretch ends at 1.97 eV. It stays under 1 from the plasmon up to 1.97 eV, which is a clear window of 1.00 eV.", "At 633 nm, depending on the polarisation, the reflectance runs from 21 to 25%, a contrast of 3 points by the unrounded values.", "Between 0.5 and 5 eV, a small sphere of it in water absorbs with its most prominent peak at 0.85 eV, where its cross-section for each volume is 24 μm² per μm³ and ε is −2.9 + 1.9i for the polarisation that absorbs most. By 5 eV that cross-section has risen further, to 54. The sphere's plasmon needs ε₁ near −3.5 and a small ε₂.", "From 6.32 eV to 7.61 eV, ε₁ is negative for one polarisation and positive for another, and that is the widest of several such stretches. But to count as hyperbolic it has to be larger in size than ε₂ in both, and no such range is 0.05 eV wide. Within that stretch it comes nearest at 6.58 eV, where ε is −0.49 + 3.2i at 16° from c and 0.60 + 3.8i at 45° from a."]}, "run_times": {"this_property": ["r²SCAN+rVV10 single point with independent-particle optics (9 atoms, 200 k-points, 100-point k-mesh for the optics, 156 bands, k·p interpolation between the k-points): 62 s on 16 vCPUs (Intel Xeon)."]}}